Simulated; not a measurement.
{"formula": "K3Ce2ScSe6", "space_group": "C2/m", "property": "orbital make-up of the electronic states", "method": {"name": "r²SCAN+rVV10, with Löwdin's projections of the states", "program": "our DFT code", "known_error": "In our tests on 61 crystals, our DFT code and VASP agreed within 0.05 eV on a centre and 1 point on a share nine times in ten, but another choice of orbitals often changes a share by 10 to 60% of itself, and typically moves a centre by 0.1 eV, or by 0.3 for an early metal's d and 0.7 for a metal's p."}, "notes": ["Our DFT code projects the states on free atoms' orbitals, made orthogonal by Löwdin's method, and our own script averages over energy, so counts and shares are approximate.", "A shell's centre is the mean energy of the middle 80% of its filled states, over all its element's atoms, and its marks are the means around their 10% and 90% points. Its count includes its share of the bonds, so a formally empty shell has one too.", "Energies are from the valence-band top, and states are counted down to −12 eV, or −17 for K 3p, Ce 5d, Sc 3d and Se 4p. A shell may have gaps between its marks, so its centre is a mean and needn't be a level. Weight in a distant band can pull a mark far out, and the centre too.", "The shares of the highest filled and the lowest empty state are means over any states that are degenerate with them. Those within 0.3 eV can differ, since a flatter band nearby can outweigh that state.", "The rest of the states lies in shells that aren't named, such as most elements' outer s, or in no orbital, as between the atoms. Most metals' empty p shells aren't projected on, so their neighbours' counts and shares take in part of that weight.", "The d shells of Ce and Sc are wide enough to take in part of the neighbours' states, so their weight in the filled states can be too high.", "These states are calculated without spin–orbit coupling, which would split Ce 4f and Se 4p.", "The remaining notes are on the crystal's structure and ground state.", "r²SCAN leaves the 4f electron of trivalent Ce at the Fermi level, which can make an insulator a metal. A partly filled 4f shell has several states in r²SCAN, and a calculation can end in one that is up to 0.1 eV per atom above the lowest.", "r²SCAN+rVV10 can choose the wrong magnetic order, or give one to a crystal that really has none."], "caution": "The crystal's structure or ground state is in some doubt; see the notes after the results.", "structure": {"cell": {"a": 7.346, "b": 12.726, "c": 7.926, "beta": 108.08}, "sites": [["K", "2a", 0, 0, 0], ["K", "4g", 0, 0.3296, 0], ["Ce", "4h", 0, 0.1662, 0.5], ["Sc", "2d", 0, 0.5, 0.5], ["Se", "4i", 0.2573, 0, 0.7082], ["Se", "8j", 0.2256, 0.3435, 0.7075]], "relaxed_in": "r²SCAN+rVV10", "starting_structure": "a calculated one from the Alexandria database"}, "values": {"filled_shells": {"K 3p": {"electrons_per_atom": 6.0, "centre_eV": -14.48, "lower_mark_eV": -14.6, "upper_mark_eV": -14.3}, "Ce 5d": {"electrons_per_atom": 1.7, "centre_eV": null, "lower_mark_eV": null, "upper_mark_eV": -2.4}, "Ce 4f": {"electrons_per_atom": 1.2, "centre_eV": -0.25, "lower_mark_eV": -2.1, "upper_mark_eV": 0.0}, "Sc 3d": {"electrons_per_atom": 1.5, "centre_eV": null, "lower_mark_eV": null, "upper_mark_eV": -2.5}, "Se 4p": {"electrons_per_atom": 4.9, "centre_eV": -2.79, "lower_mark_eV": -3.8, "upper_mark_eV": -1.9}}, "shares_within_0.3_eV_of_the_valence_band_top_percent": {"Ce 4f": 99}, "shares_within_0.3_eV_of_the_conduction_band_bottom_percent": {"Ce 4f": 65, "Sc 3d": 18, "Ce 5d": 10, "Se 4p": 3, "the rest": 4}, "shares_of_the_highest_filled_state_percent": {"Ce 4f": 100}, "shares_of_the_lowest_empty_state_percent": {"Sc 3d": 39, "Ce 5d": 38, "Se 4p": 5, "Ce 4f": 4, "the rest": 14}}, "ground_state": {"method": "r²SCAN+rVV10", "program": "our DFT code", "energy_above_hull_meV_per_atom": 20, "magnetic_order": "antiferromagnetic", "kind_of_order_is_decided_in_this_method": false}, "notes_on_the_results": {"notes": ["Part of Ce 5d lies far down, among the s bands, which pull its lower mark down to −12.0 eV, and can pull its centre too, which comes out at −3.94 eV, so neither is given as a value.", "Part of Sc 3d lies far down, among the s bands, which pull its lower mark down to −7.9 eV, and can pull its centre too, which comes out at −3.05 eV, so neither is given as a value.", "The highest energy at which K 3p holds most of the states is −14.35 eV, and the next band begins 0.90 eV above that.", "The remaining notes are on the crystal's structure and ground state.", "The magnetic order is undecided, since the lowest states are too close to rank with confidence.", "The gap depends on the order: in r²SCAN+rVV10 and on the same k-points, another state, with a net moment of 2.0 μB per formula unit, has a gap that is 0.08 eV narrower.", "Beside the open 4f shell of trivalent Ce, the gap in r²SCAN+rVV10 usually opens at the 4f levels, and one of this size was typically a third of HSE06's in our tests."]}, "run_times": {"this_property": ["Our DFT code, r²SCAN+rVV10 single point with density of states (12 atoms, 100 k-points, 648-point k-mesh for the density of states, spin-polarised): 5.0 min on 16 vCPUs (Intel Xeon)."]}}